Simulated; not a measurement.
{"step": "RhO(CH2CHCHCH2)* → Rh(CH2CHCHCH2)* + O*", "face": "Rh(100)", "about": "Part of a network of reactions for the thermal atomic layer deposition of Rh on itself. The slab was cut from the crystal at rev-vdW-DF2's lattice (a = 3.811 Å), and is 7.6 Å thick, with its lowest 60% of atoms held. In rev-vdW-DF2 its surface energy is 14% above that of the lowest face that was tried, (111). In rev-vdW-DF2's tests of this slab with Cl, CO and an adatom, a finer k-mesh than the energies' moved an energy of adsorption by up to 0.01 eV (0.6%), a wider cell (where the site was the same) by 0.007 eV (0.4%), and more held layers by 0.02 eV (1.1%), where the percentages are of those energies' mean size.", "method": "Plane-wave PAW DFT in our DFT code. rev-vdW-DF2 made the structures and vibrations, from starts that learned potentials proposed, and r²SCAN+rVV10, optB88-vdW and RPBE are single points on those structures. optB88-vdW is close kin to rev-vdW-DF2, so their agreement shows little, and RPBE has no dispersion, so it binds large fragments too weakly. A star marks what is adsorbed. Each fragment is alone in its cell on a clean face, where a film that grows is crowded and rough. Energies are electronic, with no zero-point energy unless they say so. The slab is Rh80, with its lowest 48 atoms held, in a cell of 1.16 nm² by 25 Å, with a dipole correction. Its k-mesh is 2×2 shifted for structures and 3×3 for energies, which are extrapolated from a Gaussian smearing of 0.2 eV. Each energy had a search for lower electronic states. rev-vdW-DF2's also tested for a magnet, and the other methods have spin only where it found one. Wavenumbers are with the slab held still, so by the reduced mass the stretch of a bond to one of its atoms is too low, by up to about half where that atom is much the lighter. Reactants and products are each at their lowest found, and apart, from runs that aren't among those timed here. Atoms count as bonded within 1.22 times the sum of their covalent radii plus 0.1 Å, and hollows of different stacking aren't told apart.", "search": "The learned potential PET-MAD began 18 scans and 40 guesses with the bonds half made, and refined the lowest, which it also tried at 24 other places. Another learned potential climbed from 32 copies of the lowest tops. DFT tried 3 of the lowest paths, and a lower one may exist. Moves between sites and conformers are taken to be faster than the step. One calculator jumped between all these structures, which is the likely cause of any warning on its trajectory's energy.", "known_errors": ["Against 15 barriers of small molecules on Ru, Rh, Ir and NiAl, derived from measurements (three are those of functionals that match molecular beams, one of them RPBE), the mean absolute error was 0.41 eV (46% of the mean size) in rev-vdW-DF2, 0.50 (55%) in r²SCAN+rVV10, 0.35 (39%) in optB88-vdW and 0.16 (18%) in RPBE. On average rev-vdW-DF2 put the 7 from the gas 0.56 eV (77%) too low, the 5 splittings on the surface 0.29 eV (31%) too low and the 3 recombinations 0.28 eV (22%) too high. In rev-vdW-DF2, 29 differences between them of over 0.2 eV (0.87 on average) were 58% off, and 86% had the right sign. So rev-vdW-DF2 missed our pass mark (0.2 eV and 25%, with differences under 50% off and 85% right in sign). RPBE met it. Trends between faces are barely tested. No measured case had a halogen, a precursor or a large ligand, or was on Mo or a silicide.", "In all 26 whole reactions that were checked against tabulated enthalpies (of metal halides, carbonyls and RuO₄), all four methods put the way from the gaseous precursor to the film too far uphill, by a mean 1.6 to 1.9 eV a molecule (47% to 57% of the mean size). Their spread doesn't show this error, and how it's shared among the steps is unknown.", "A random 162 steps were searched again on PET-MAD alone, about three times as hard and from another seed. In rev-vdW-DF2 its top was over 0.1 eV lower (about 14% of a typical barrier) in 24, and that much higher in 11. Only 10 of the lower ones were converged saddles that lead to the products, and those were at most 0.5 eV lower.", "As a test of the program alone, VASP made r²SCAN+rVV10 single points on the same structures for 1099 steps of smaller fragments without spin. Its barriers differed from our DFT code's by a mean 0.004 eV (0.6% of their mean size), and by at most 0.03."], "outcome": "The top is a saddle that was converged on DFT's forces, with a negative curvature along its mode. DFT relaxations from its two sides gave the structures before and after it. Those could stop at 0.05 eV/Å, so either may be a shelf and no true minimum.", "top_above_the_reactants_eV": {"rev-vdW-DF2": 0.21, "r²SCAN+rVV10": 0.22, "optB88-vdW": 0.18, "RPBE": 0.08, "range": "0.14 eV, 81% of their mean size (0.04 eV without RPBE)"}, "reaction_energy_eV": {"rev-vdW-DF2": -0.02, "r²SCAN+rVV10": -0.01, "optB88-vdW": -0.05, "RPBE": -0.18, "range": "0.17 eV, of values near zero (0.04 eV without RPBE)", "signs": "too near zero to tell"}, "rates": {"about": "By transition-state theory, at kT/h over the highest in free energy of the top and the two sides, with no tunnelling, diffusion or count of equivalent paths. Where two fragments meet, a constant is per site, and is to be multiplied by both coverages. The adsorbate's atoms vibrate harmonically on a rigid slab, with imaginary modes and those under 50 cm⁻¹ raised to that, which understates the entropy of what is loosely bound.", "°C": [200, 300, 400], "forward": {"rev-vdW-DF2_zero_point_change_to_the_top_eV": 0.0, "rev-vdW-DF2_prefactor_over_the_top_at_300_°C_per_s": "1.4e+13", "log10_rate_constant_per_s": {"rev-vdW-DF2": [10.8, 11.3, 11.6], "r²SCAN+rVV10": [10.8, 11.2, 11.5], "optB88-vdW": [11.1, 11.5, 11.8], "RPBE": [12.2, 12.4, 12.5], "range": [1.4, 1.2, 1.0], "range_without_RPBE": [0.3, 0.3, 0.3]}}, "backward": {"rev-vdW-DF2_zero_point_change_to_the_top_eV": 0.0, "rev-vdW-DF2_prefactor_over_the_top_at_300_°C_per_s": "3.0e+12", "log10_rate_constant_per_s": {"rev-vdW-DF2": [10.0, 10.4, 10.7], "r²SCAN+rVV10": [10.0, 10.5, 10.8], "optB88-vdW": [10.0, 10.4, 10.7], "RPBE": [9.7, 10.2, 10.6], "range": [0.3, 0.3, 0.2], "range_without_RPBE": [0.0, 0.1, 0.1]}}}, "in_rev-vdW-DF2": {"apart": {"RhO(CH2CHCHCH2)*": "Rh to 4 Rh; C to 1 Rh (×3); O to 2 Rh", "Rh(CH2CHCHCH2)*": "Rh to 4 Rh; C to 1 Rh (×2)", "O*": "O to 4 Rh"}, "along_the_path": {"before": {"eV_against_the_top_on_the_structures_mesh": -0.07, "parting_Rh1–O12_Å": 2.07, "bonded": "Rh to 4 Rh; C to 1 Rh (×2); O to 2 Rh"}, "top": {"eV_against_the_top_on_the_structures_mesh": 0.0, "parting_Rh1–O12_Å": 2.48, "bonded": "Rh to 4 Rh; C to 1 Rh (×2); O to 3 Rh"}, "after": {"eV_against_the_top_on_the_structures_mesh": -0.04, "parting_Rh1–O12_Å": 2.98, "bonded": "Rh to 4 Rh; C to 1 Rh (×2); O to 3 Rh"}}, "at_the_top": {"bonds_to_the_slab_Å": {"Rh1–Rh(s)": [2.53, 2.54, 2.59, 2.61], "C2–Rh(s)": [2.1], "C5–Rh(s)": [2.21], "O12–Rh(s)": [2.04, 2.11, 2.28]}, "own_bonds_Å": {"C2–C5": 1.46, "Rh1–C7": 2.14, "C5–C7": 1.47, "Rh1–C9": 2.1, "C7–C9": 1.42}, "bader_charge_e": -0.75, "bader_charges_e": {"Rh1": 0.22, "C2": -0.11, "C5": -0.07, "C7": -0.06, "C9": -0.12, "O12": -0.83}, "work_function_eV": {"clean": 5.37, "with_it": 4.65}, "d_band_centre_of_the_bonded_atoms_when_clean_eV": -1.69, "largest_move_of_a_slab_atom_Å": 0.24, "wavenumbers_cm-1": "89i 64 82 112 138 156 184 239 286 320 398 414 436 482 525 629 692 816 864 901 910 950 990 1103 1167 1188 1258 1378 1398 1455 2924 2957 3001 3003 3014 3088", "structure_Å": "Rh1 0.00 0.00 1.73; C2 1.68 -3.84 2.08; H3 0.83 -4.38 2.54; H4 2.65 -4.31 2.32; C5 1.65 -2.38 2.23; H6 2.62 -1.91 2.47; C7 0.49 -1.76 2.86; H8 -0.41 -2.38 2.93; C9 0.57 -0.59 3.67; H10 -0.22 -0.38 4.39; H11 1.54 -0.14 3.89; O12 -0.08 2.40 1.13; Rh(s) -1.37 -1.44 0.05; Rh(s) -1.42 1.29 0.06; Rh(s) 1.44 -1.52 0.21; Rh(s) 1.38 1.31 0.06; Rh(s) 1.38 -4.13 0.03; Rh(s) -1.33 3.96 0.03"}}, "run_times": ["a search for a fragment's poses with the learned potential PET-MAD (92 atoms): 983 s on 16 vCPUs (AMD EPYC).", "a search for a step's saddles with the learned potential PET-MAD (92 atoms): 1,801 s on 16 vCPUs (Intel Xeon).", "rev-vdW-DF2 search for a saddle and its ends in our DFT code, with the learned potential PET-MAD choosing the steps (92 atoms): 1,469 s on 16 vCPUs (Intel Xeon).", "rev-vdW-DF2 relaxation of a slab in our DFT code (80 atoms): 67 s on 16 vCPUs (Intel Xeon).", "rev-vdW-DF2 single point on a slab in our DFT code, with a search for lower electronic states, 3 runs (80 to 92 atoms): 36 to 509 s each on 16 vCPUs (AMD EPYC).", "r²SCAN+rVV10 single point on a slab in our DFT code, with a search for lower electronic states, 2 runs (80 to 92 atoms): 157 to 259 s each on 16 vCPUs (AMD EPYC).", "optB88-vdW single point on a slab in our DFT code, with a search for lower electronic states, 2 runs (80 to 92 atoms): 109 to 129 s each on 16 vCPUs (Intel Xeon).", "RPBE single point on a slab in our DFT code, with a search for lower electronic states, 2 runs (80 to 92 atoms): 56 to 153 s each on 16 vCPUs (AMD EPYC, Intel Xeon).", "searches for saddles and their ends with a learned potential, and not DFT (92 atoms): 19 s on one shared H100.", "rev-vdW-DF2 force constants of an adsorbate by finite differences in our DFT code, 2 runs (92 atoms): 1,273 to 2,869 s each on 16 vCPUs (Intel Xeon)."]}